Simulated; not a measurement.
{"reaction": "[TaO(OH)₄(H₂O)]⁻ + C₂H₄O₂ ⇌ [Ta(C₂H₃O₂)(OH)₅]⁻ + H₂O", "what": "Exchange of hydroxide, oxide or water for C₂H₄O₂, to give Ta(V) with 1 × acetate, at a net charge of −1", "ligand": {"name": "acetate", "as_a_neutral_molecule": "C₂H₄O₂", "SMILES_without_its_movable_protons,_and_with_its_donors_numbered": "[O-:1]C(C)=[O:2]"}, "about": "An equilibrium in water at 25 °C and infinite dilution, of the sort that decides what wet etches, cleans and polishes dissolve and keep in solution. A complex here has one central atom, and is given in its lowest form found, with whatever number of bound waters that has. Ions and ligands are crossed to fill series, so many of these species would really precipitate, polymerise or react further, or form too slowly to be seen, and none of that is considered.", "series": ["Exchange of hydroxide, oxide or water for C₂H₄O₂, to give M(V) with 1 × acetate, at a net charge of −1", "Exchange of hydroxide, oxide or water for L, with a charge of 0, to give Ta(V) with 1 × L, at a net charge of −1", "Exchange of hydroxide, oxide or water for C₂H₄O₂, to give Ta(V) with n × acetate, at a net charge of −1", "Exchange of hydroxide, oxide or water for C₂H₄O₂, to give Ta(V) with 1 × acetate, at a net charge of q"], "method": {"solvent": "There are two models of the water, both inside a continuum. The fuller one gives each solute 12 explicit outer waters, beyond any that are bound to its centre. The other has no outer waters. The continuum has no hydrogen bonds, and hydrates small or highly charged ions too weakly, so without outer waters a reaction that neutralises charge is often too favourable by many powers of ten.", "structures": "The learned potential OrbMol-v2, with a cheap continuum and corrections from DFT, searched the number of bound waters, the donors, the protons' places, the shape and the conformation. The lowest forms were then relaxed in B3LYP-D4 by PySCF, in C-PCM water with SMD's radii, with def2-SVP on H to F, def2-TZVP on heavier atoms (less the main groups' f functions), and diffuse functions on N, chalcogens and halogens. They were ranked by their free energy in ωB97M-V, the main method, less 8 kJ/mol for each bound water, which is our estimate of its gain from outer waters. The lowest was given outer waters, as were any close second and any likely form with one or two more bound waters, which may last only among outer ones. The lowest of those was then taken, by that method and the potential's vibrations, or by DFT's own where those were in doubt. It's used in every method. The model with no outer waters uses the form from which that cluster was begun, which needn't be its own lowest. Except under its clusters, a species is described below as it is with no outer waters.", "outer_waters": "The learned potential searched about 250 arrangements of the outer waters on that form, and B3LYP-D4 relaxed the whole of the likeliest cluster in which the solute keeps its protons and ligands. Its vibrations are from one-sided differences of DFT's forces, less the potential's estimate of their anharmonic error. A solute X has the chemical potential of X(H₂O)₁₂, less that of (H₂O)₁₂ at a twelfth of the liquid's concentration. One minimum so stands for the liquid's many arrangements. Bound waters may come off as it relaxes, which leaves more than 12 outer ones, and those further ones are subtracted at water's own chemical potential. The solute's conformation isn't searched again among the waters, so it may keep an inner hydrogen bond that they would really open. A free ligand, or an ion with only water's ligands, usually has the mean of two or three independent searches. Any CCSD(T) value with outer waters is ωB97M-V's, plus what CCSD(T) changes in the reaction without them, in which each proton is for this counted as H₃O⁺ less H₂O. There is none if a species has another form among the waters.", "free_energies": "All methods share the terms for nuclear motion: a rigid rotor with B3LYP-D4's unscaled harmonic vibrations, from differences of its forces, with Grimme's free-rotor entropy for modes under about 100 cm⁻¹. Small imaginary wavenumbers, which waters' nearly free turns often give, count as real. The terms include the spin's multiplicity and the symmetry number, which for a complex and its clusters is that of its donors on the nearest ideal polyhedron, halved if it's chiral and its ligand isn't. A linear complex has the whole molecule's, if that is larger. Other forms, conformers and orbital degeneracy aren't counted. Solutes are at 1 mol/L, and water is the pure liquid.", "stand_ins": "So it searched again, with a closed-shell element standing in for the centre, for the forms and outer waters of [TaO(OH)₄(H₂O)]⁻, and for the forms and outer waters of [Ta(C₂H₃O₂)(OH)₅]⁻. DFT relaxed both results with the real element, and the second was taken if it was clearly lower or a new form.", "energies": "Final energies are single points by PySCF, in the def2-TZVPD basis with density fitting, in SMD's continuum of water at 25 °C, with SMD18's radii for Br and I and at least 2 Å for each metal. Elements past Kr have def2's scalar-relativistic core potentials, and there is no other relativity, no spin–orbit coupling and no counterpoise correction. The second continuum is C-PCM, with 1.2 times the van der Waals radii (1.32 Å for H, and at least 2.4 Å for metals) and no surface tensions. The values in a vacuum are on the same structures. There most ions with two or more negative charges don't bind their last electrons, which only the basis holds in. CCSD(T) is a composite estimate of its basis limit in a vacuum, with ωB97M-V's solvation energy added: Hartree–Fock in quadruple zeta, MP2's correlation extrapolated from triple and quadruple zeta (both by PySCF), and Psi4's DLPNO-CCSD(T) less its local MP2 in triple zeta, with its normal cut-offs, but for a tight one on pairs and looser ones on triples. The bases are jun-cc-pV(n+d)Z for H, B to F and Al to Cl, cc-pwCVnZ for the d block, and aug-cc-pwCVnZ less its highest diffuse shell for the heavier p block, with core potentials from Cu on. The d block's outer cores and the heavier p block's d shells are correlated, and other cores are frozen. On 14 small reactions of ours, the local approximation was 0.014 eV (0.6% of their mean size) from canonical CCSD(T) on average, and at most 0.04 eV (3%), and bound every complex a little too weakly. The local approximation can err more for a metal's oxo ions than for other species. On seven such reactions it was within 0.04 eV of canonical CCSD(T) for four, and off by 1.0, 2.2 and 2.3 powers of ten for the rest, the last being for HMnO₄'s pKa with no outer waters, which it puts at −2.0 against the canonical −4.3 (about 50% off).", "water": "With outer waters, a water molecule's chemical potential is the step from (H₂O)₁₂ to (H₂O)₁₃, by the means of about 16 searches of each. Without them, it's that of one molecule in the continuum, at 55.34 mol/L.", "properties": "Charges, spins and Wiberg's bond orders are of ωB97M-V's orbitals in SMD, in intrinsic atomic orbitals that are built on the free atoms' Hartree–Fock orbitals. The frontier levels are that calculation's too, where the lowest empty one is often a diffuse state, and the dipole is about the centre of mass.", "tests": "Of 464 species that were searched again with twice the starts, 13 came out over 14 kJ/mol lower with outer waters, which is 2.5 powers of ten in a constant, and 13 as much higher. The largest fall was 25 kJ/mol. Of 925 searches of outer waters on ions that had several, 1 ended over 25 kJ/mol above their middle one, or the lower of two. Such a stray is left out, but wouldn't be noticed in a complex with a ligand, which nearly always has only one. In 189 reactions with no outer waters, ωB97M-V/def2-QZVPPD was 2.9 kJ/mol from the main method on average (4.2% of their free energies' mean size). In 189 reactions with no outer waters, ωB97M-V by Psi4 was 0.9 kJ/mol from the main method on average (1.3% of their free energies' mean size).", "runs": "The runs below include those on rival forms, whose warnings needn't apply to the forms that are used."}, "results": [{"model": "with 12 outer waters", "equation": "[TaO(OH)₄(H₂O)]⁻ + C₂H₄O₂ ⇌ [Ta(C₂H₃O₂)(OH)₅]⁻ + H₂O", "known_error": "We found too few measured constants of this sort to check it. As a rough guide, this is the check of our binding constants. Against 553 binding constants that were measured, or follow from measured constants, ωB97M-V's values with 12 outer waters were 2.5 powers of ten off on average (50% of their mean size), with a mean error of +1.8.", "scatter": "Independent searches of one solute's outer waters scatter by about 6 kJ/mol, which here is a standard deviation of about 1.4 in the value.", "log₁₀ K of exchange": {"ωB97M-V": 5.4, "PBE0-D3(BJ)": 5.3, "r²SCAN-D4": 5.6}}, {"model": "with no outer waters", "equation": "[TaO(OH)₄(H₂O)]⁻ + C₂H₄O₂ ⇌ [Ta(C₂H₃O₂)(OH)₅]⁻ + H₂O", "known_error": "We found too few measured constants of this sort to check it. As a rough guide, this is the check of our binding constants. Against 553 binding constants that were measured, or follow from measured constants, ωB97M-V's values with no outer waters were 9.3 powers of ten off on average (185% of their mean size), with a mean error of +9.3.", "log₁₀ K of exchange": {"ωB97M-V": 4.1, "PBE0-D3(BJ)": 4.5, "r²SCAN-D4": 4.9, "LC-ωPBE-D3(BJ)": 4.6}, "in_another_continuum": {"ωB97M-V in C-PCM": 6.4}}], "free_energy's_parts_kJ_per_mol": {"ωB97M-V energy in a vacuum": -133.2, "ωB97M-V SMD solvation": 90.4, "B3LYP-D4 nuclear motion, with spin and symmetry": 19.1, "total with no outer waters": -23.7, "ωB97M-V change to the model with outer waters": -7.1, "total with 12 outer waters": -30.8}, "species": [{"species": "[TaO(OH)₄(H₂O)]⁻", "spin": "singlet", "coordination_number": 6, "shape": "distorted octahedral", "opposite_each_other": ["H₂O and O", "OH and OH", "OH and OH"], "bonds_to_the_centre": [{"donor": "O", "B3LYP-D4_lengths_Å": [1.787], "ωB97M-V_bond_orders": [1.6]}, {"donor": "OH", "B3LYP-D4_lengths_Å": [1.994, 2.007, 2.034, 2.035], "ωB97M-V_bond_orders": [0.76, 0.73, 0.65, 0.65]}, {"donor": "H₂O", "B3LYP-D4_lengths_Å": [2.523], "ωB97M-V_bond_orders": [0.16]}], "ωB97M-V_charges_e": {"Ta": 1.88, "H₂O": 0.1, "OH, on average": -0.53, "O": -0.88}, "most_positive_proton": {"on": "O", "ωB97M-V_charge_e": 0.424, "B3LYP-D4_bond_length_Å": 0.97}, "ωB97M-V_levels_eV": {"highest filled": -10.027, "lowest empty": 0.773}, "ωB97M-V_dipole_D": 13.28, "ωB97M-V_SMD_solvation_energy_kJ_per_mol": -378.6, "CCSD_T1_diagnostic": 0.0188, "B3LYP-D4_zero_point_energy_kJ_per_mol": 201.5, "symmetry_number": 4, "searched": {"relaxations by the learned potential": 528, "constitutions ranked by DFT": 20, "forms that DFT began to relax": 14}, "other_forms": [{"form": "[Ta(OH)₆]⁻", "spin": "singlet", "shape": "octahedral", "donors": {"OH": 6}, "free_energy_above_it_with_no_outer_waters_kJ_per_mol": {"ωB97M-V": -2.2, "PBE0-D3(BJ)": 0.2, "r²SCAN-D4": -2.7, "LC-ωPBE-D3(BJ)": -3.8}}, {"form": "[TaO(OH)₄]⁻", "spin": "singlet", "shape": "trigonal bipyramidal", "donors": {"OH": 4, "O": 1}, "free_energy_above_it_with_no_outer_waters_kJ_per_mol": {"ωB97M-V": -0.4, "PBE0-D3(BJ)": -6.9, "r²SCAN-D4": -1.3, "LC-ωPBE-D3(BJ)": -3.8}}], "forms_compared_with_outer_waters": {"about": "Each is from its own search, and as DFT left it. Their free energies are by ωB97M-V and the learned potential's vibrations, and are unsure by about 10 kJ/mol. ", "forms": [{"form": "[TaO(OH)₄(H₂O)]⁻", "spin": "singlet", "shape": "octahedral", "donors": {"H₂O": 1, "OH": 4, "O": 1}, "free_energy_kJ_per_mol": 0}, {"form": "[Ta(OH)₆]⁻", "spin": "singlet", "shape": "octahedral", "donors": {"OH": 6}, "free_energy_kJ_per_mol": 18}]}, "its_clusters_with_outer_waters": [{"hydrogen_bonds_given_to_the_outer_waters": 6, "hydrogen_bonds_taken_from_them": 7, "ωB97M-V_charge_on_them_e": -0.27, "B3LYP-D4_bonds_to_the_centre_Å": {"O": [1.789], "OH": [1.971, 2.011, 2.039, 2.081], "H₂O": [2.426]}, "ωB97M-V_chemical_potential_less_that_with_no_outer_waters_kJ_per_mol": -10.8}, {"hydrogen_bonds_given_to_the_outer_waters": 4, "hydrogen_bonds_taken_from_them": 7, "ωB97M-V_charge_on_them_e": -0.29, "B3LYP-D4_bonds_to_the_centre_Å": {"O": [1.802], "OH": [1.969, 2.004, 2.025, 2.089], "H₂O": [2.365]}, "ωB97M-V_chemical_potential_less_that_with_no_outer_waters_kJ_per_mol": -11.0}]}, {"species": "C₂H₄O₂", "spin": "singlet", "the_ligands'_movable_protons_are_on": {"carboxyl O": 1}, "most_positive_proton": {"on": "O", "ωB97M-V_charge_e": 0.427, "B3LYP-D4_bond_length_Å": 0.976}, "ωB97M-V_most_negative_donor's_charge_e": -0.61, "ωB97M-V_levels_eV": {"highest filled": -10.77, "lowest empty": 0.988}, "ωB97M-V_dipole_D": 2.73, "ωB97M-V_SMD_solvation_energy_kJ_per_mol": -27.4, "CCSD_T1_diagnostic": 0.0145, "B3LYP-D4_zero_point_energy_kJ_per_mol": 159.4, "symmetry_number": 1, "searched": {"relaxations by the learned potential": 132, "constitutions ranked by DFT": 1, "forms that DFT began to relax": 3}, "its_clusters_with_outer_waters": [{"hydrogen_bonds_given_to_the_outer_waters": 1, "hydrogen_bonds_taken_from_them": 2, "ωB97M-V_charge_on_them_e": 0.03, "ωB97M-V_chemical_potential_less_that_with_no_outer_waters_kJ_per_mol": 9.3}, {"hydrogen_bonds_given_to_the_outer_waters": 1, "hydrogen_bonds_taken_from_them": 3, "ωB97M-V_charge_on_them_e": -0.03, "ωB97M-V_chemical_potential_less_that_with_no_outer_waters_kJ_per_mol": 13.1}, {"hydrogen_bonds_given_to_the_outer_waters": 1, "hydrogen_bonds_taken_from_them": 2, "ωB97M-V_charge_on_them_e": 0.03, "ωB97M-V_chemical_potential_less_that_with_no_outer_waters_kJ_per_mol": 9.5}]}, {"species": "[Ta(C₂H₃O₂)(OH)₅]⁻", "spin": "singlet", "coordination_number": 6, "shape": "octahedral", "opposite_each_other": ["OH and OH", "OH and OH", "OH and carboxyl O of C₂H₃O₂"], "bonds_to_the_centre": [{"donor": "carboxyl O of C₂H₃O₂", "B3LYP-D4_lengths_Å": [2.181], "ωB97M-V_bond_orders": [0.4]}, {"donor": "OH", "B3LYP-D4_lengths_Å": [1.943, 1.959, 1.985, 1.995, 2.0], "ωB97M-V_bond_orders": [0.9, 0.85, 0.78, 0.77, 0.75]}], "ωB97M-V_charges_e": {"Ta": 1.98, "C₂H₃O₂": -0.63, "OH, on average": -0.47}, "most_positive_proton": {"on": "O", "ωB97M-V_charge_e": 0.407, "B3LYP-D4_bond_length_Å": 0.969}, "ωB97M-V_levels_eV": {"highest filled": -10.18, "lowest empty": 0.841}, "ωB97M-V_dipole_D": 7.38, "ωB97M-V_SMD_solvation_energy_kJ_per_mol": -284.8, "CCSD_T1_diagnostic": 0.0182, "B3LYP-D4_zero_point_energy_kJ_per_mol": 299.6, "symmetry_number": 4, "searched": {"relaxations by the learned potential": 1056, "constitutions ranked by DFT": 82, "forms that DFT began to relax": 24}, "other_forms": [{"form": "[TaO(C₂H₃O₂)(OH)₃]⁻", "spin": "singlet", "shape": "octahedral", "donors": {"carboxyl O of C₂H₃O₂": 2, "O": 1, "OH": 3}, "free_energy_above_it_with_no_outer_waters_kJ_per_mol": {"ωB97M-V": -5.2, "PBE0-D3(BJ)": -4.8, "r²SCAN-D4": -1.2, "LC-ωPBE-D3(BJ)": -5.1}}, {"form": "[Ta(C₂H₃O₂)(OH)₅]⁻", "spin": "singlet", "shape": "pentagonal bipyramidal", "donors": {"carboxyl O of C₂H₃O₂": 2, "OH": 5}, "free_energy_above_it_with_no_outer_waters_kJ_per_mol": {"ωB97M-V": 3.9, "PBE0-D3(BJ)": 11.1, "r²SCAN-D4": 4.6, "LC-ωPBE-D3(BJ)": 7.5}}], "B3LYP-D4_harmonic_wavenumbers_cm⁻¹": "35 51 67 96 118 123 162 171 174 200 218 231 257 268 282 325 337 351 460 495 499 510 549 560 573 613 614 619 653 669 737 907 988 1026 1046 1337 1406 1419 1426 1586 3044 3125 3164 3298 3808 3824 3825 3838", "B3LYP-D4_atoms_Å": "Ta 0.000 0.000 0.000; O 0.866 1.785 0.907; C 0.502 2.652 1.790; C 1.507 3.739 2.089; O -0.600 2.620 2.377; H 1.117 4.452 2.826; H 2.433 3.280 2.470; H 1.764 4.267 1.158; O -0.739 -1.608 -0.842; O -0.733 1.106 -1.489; O -1.510 0.453 1.135; O 0.811 -1.088 1.470; O 1.767 0.016 -0.903; H -1.401 1.252 1.711; H 1.691 -1.474 1.357; H 2.463 0.666 -0.731; H -0.219 1.255 -2.295; H -0.604 -2.466 -0.415", "forms_compared_with_outer_waters": {"about": "Each is from its own search, and as DFT left it. Their free energies are by ωB97M-V and the learned potential's vibrations, and are unsure by about 10 kJ/mol. ", "forms": [{"form": "[Ta(C₂H₃O₂)(OH)₅]⁻", "spin": "singlet", "shape": "octahedral", "donors": {"carboxyl O of C₂H₃O₂": 1, "OH": 5}, "free_energy_kJ_per_mol": 0}, {"form": "[Ta(C₂H₃O₂)(OH)₅]⁻", "spin": "singlet", "shape": "pentagonal bipyramidal", "donors": {"carboxyl O of C₂H₃O₂": 2, "OH": 5}, "free_energy_kJ_per_mol": 30}]}, "its_clusters_with_outer_waters": [{"hydrogen_bonds_given_to_the_outer_waters": 4, "hydrogen_bonds_taken_from_them": 8, "ωB97M-V_charge_on_them_e": -0.22, "B3LYP-D4_bonds_to_the_centre_Å": {"carboxyl O of C₂H₃O₂": [2.153], "OH": [1.962, 1.973, 1.977, 1.994, 1.995]}, "ωB97M-V_chemical_potential_less_that_with_no_outer_waters_kJ_per_mol": -16.4}], "the_first_cluster's_B3LYP-D4_atoms_Å": "Ta 0.000 0.000 0.000; O 0.575 1.752 1.112; C 0.049 2.549 1.979; C 0.850 3.784 2.300; O -1.048 2.327 2.535; H 0.349 4.401 3.056; H 1.847 3.487 2.659; H 0.997 4.367 1.378; O -0.539 -1.581 -1.051; O -0.482 1.102 -1.569; O -1.725 0.355 0.865; O 0.585 -1.224 1.462; O 1.912 0.104 -0.556; H -1.731 1.053 1.565; H 1.281 -1.909 1.352; H 2.264 0.875 -1.058; H 0.014 1.070 -2.423; H -0.396 -2.496 -0.691; O 1.065 -1.839 -3.338; H 1.903 -2.014 -2.863; H 0.416 -1.755 -2.602; O -0.189 -4.113 -0.079; H 0.733 -3.998 0.239; H -0.736 -3.918 0.717; O 2.851 2.171 -2.120; H 2.453 3.049 -1.878; H 3.806 2.319 -2.188; O 1.639 4.497 -1.427; H 1.675 5.149 -2.143; H 0.677 4.273 -1.329; O -0.954 3.717 -1.095; H -0.846 2.745 -1.278; H -1.547 4.040 -1.790; O -3.604 -1.641 0.883; H -3.579 -1.879 -0.070; H -3.008 -0.854 0.925; O -3.120 -1.979 -1.883; H -2.168 -1.814 -1.670; H -3.139 -2.872 -2.260; O 1.060 0.904 -3.854; H 1.157 -0.071 -3.739; H 1.817 1.304 -3.373; O 3.176 -2.050 -1.444; H 2.771 -1.200 -1.104; H 4.111 -1.855 -1.604; O 2.331 -3.314 0.809; H 2.790 -2.952 0.010; H 3.009 -3.758 1.339; O -1.518 -3.042 2.116; H -0.826 -2.353 2.008; H -2.317 -2.631 1.709; O -0.119 -0.190 3.962; H 0.178 -0.590 3.114; H -0.560 0.630 3.682"}], "run_times": ["a search by a learned potential (OrbMol-v2, with a cheap continuum), with single points by B3LYP-D4 in C-PCM water in PySCF, 4 runs (3 to 21 atoms): 18 to 339 s each on 8 vCPUs (AMD EPYC).", "relaxation of the likeliest forms by B3LYP-D4 in C-PCM water, in PySCF, 7 runs (13 to 21 atoms): 68 to 716 s each on 8 vCPUs (AMD EPYC, Intel Xeon).", "a search by a learned potential (OrbMol-v2, with a cheap continuum), with single points and forces by B3LYP-D4 in C-PCM water in PySCF, 3 runs (16 to 21 atoms): 181 to 542 s each on 8 vCPUs (AMD EPYC, Intel Xeon).", "a search by a learned potential (OrbMol-v2, with a cheap continuum and a closed-shell stand-in for the centre), with single points by B3LYP-D4 in C-PCM water in PySCF, 2 runs (13 to 21 atoms): 87 to 239 s each on 8 vCPUs (AMD EPYC).", "a search by a learned potential (OrbMol-v2, with a cheap continuum and a closed-shell stand-in for the centre), with single points and forces by B3LYP-D4 in C-PCM water in PySCF, 3 runs (16 to 21 atoms): 122 to 430 s each on 8 vCPUs (AMD EPYC).", "relaxation of the likeliest forms by B3LYP-D4 in C-PCM water, in PySCF, 3 runs (3 to 8 atoms): 17 to 40 s each on 4 vCPUs (AMD EPYC).", "vibrations by B3LYP-D4 in C-PCM water, in PySCF, 3 runs (3 to 10 atoms): 5 to 181 s each on 4 vCPUs (AMD EPYC, Intel Xeon).", "def2-TZVPD single points in PySCF, in four functionals in SMD water, and in ωB97M-V also in C-PCM and a vacuum, 16 runs (3 to 18 atoms): 11 to 573 s each on 4 vCPUs (AMD EPYC, Intel Xeon).", "vibrations by B3LYP-D4 in C-PCM water, in PySCF, 5 runs (13 to 18 atoms): 173 to 349 s each on 16 vCPUs (AMD EPYC, Intel Xeon).", "a search for forms with more bound waters by a learned potential (OrbMol-v2, with a cheap continuum), with single points by B3LYP-D4 in C-PCM water in PySCF, 2 runs (16 to 21 atoms): 44 to 72 s each on 8 vCPUs (AMD EPYC).", "a search of outer waters by a learned potential (OrbMol-v2, with a cheap continuum), 9 runs (44 to 54 atoms): 580 to 1,128 s each on 32 vCPUs (AMD EPYC).", "relaxation with outer waters by B3LYP-D4 in C-PCM water, in PySCF, 15 runs (44 to 54 atoms): 288 to 1,429 s each on 16 vCPUs (AMD EPYC, Intel Xeon).", "a search of outer waters by a learned potential (OrbMol-v2, with a cheap continuum), with a closed-shell stand-in for the centre, 6 runs (49 to 54 atoms): 1,105 to 1,531 s each on 32 vCPUs (AMD EPYC).", "def2-TZVPD single points in PySCF, in three functionals in SMD water, 4 runs (49 atoms): 984 to 1,106 s each on 16 vCPUs (AMD EPYC, Intel Xeon).", "vibrations with outer waters by B3LYP-D4 in C-PCM water, in PySCF, 9 runs (44 to 54 atoms): 1,165 to 2,784 s each on 32 vCPUs (AMD EPYC, Intel Xeon).", "def2-TZVPD single points in PySCF, in three functionals in SMD water, 3 runs (44 atoms): 1,020 to 1,484 s each on 8 vCPUs (AMD EPYC, Intel Xeon).", "def2-TZVPD single points in PySCF, in three functionals in SMD water, 2 runs (54 atoms): 754 to 842 s each on 32 vCPUs (AMD EPYC)."]}